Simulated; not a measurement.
{"formula": "Mg4CdIn3", "space_group": "P4/mmm", "property": "Bader charges", "method": {"name": "r²SCAN, with Bader's analysis of the density", "program": "our DFT code", "known_error": "In our tests on over 100 crystals, our DFT code's and VASP's mean charges of an element differed by 0.01 e in the median, and by about 0.3 e at most, in perchlorates, where our DFT code's match a calculation with all the electrons."}, "notes": ["A Bader charge is not an oxidation state: in a salt it's usually smaller, and in an alloy it also counts how the atoms share the space.", "Our own script averages the atoms' charges, and gives any maximum of the density on a bond between two like atoms of a non-metal or metalloid to those atoms.", "Electrons between the atoms, as in an electride, count as an atom's unless the density has a maximum there."], "values": {"mean_charges_e": {"Mg": 1.42, "Cd": -1.52, "In": -1.39}, "mean_basin_volumes_Å3": {"Mg": 8.2, "Cd": 35.4, "In": 36.8}}, "structure": {"cell": {"a": 3.212, "c": 17.309}, "sites": [["Mg", "2g", 0, 0, 0.1185], ["Mg", "2g", 0, 0, 0.3733], ["Cd", "1c", 0.5, 0.5, 0], ["In", "1d", 0.5, 0.5, 0.5], ["In", "2h", 0.5, 0.5, 0.2465]], "relaxed_in": "r²SCAN", "starting_structure": "a calculated one from the Alexandria database"}, "ground_state": {"method": "r²SCAN", "program": "our DFT code", "energy_above_hull_meV_per_atom": 5, "magnetic_order": "none"}, "run_times": {"this_property": ["Our DFT code, r²SCAN single point with Bader charges (8 atoms, 484 k-points): 23 s on 4 vCPUs (Intel Xeon)."]}}